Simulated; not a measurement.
{"formula": "Ba2CrSnO6", "space_group": "I4/mmm", "property": "magnetic ground state among collinear orders", "method": {"name": "r²SCAN+U (U = 1 eV on Cr)", "program": "our DFT code", "known_error": "On oxides and halides with a U in our tests, it told rightly whether a magnet has a net moment or is an antiferromagnet in 158 of 184, missed measured ordered moments by 0.3 μB on average, and gave an order to 10 of 11 that really have none. Its competing phases and elements may have used any of our builds. Put on one zero, their energies agreed within 0.13 meV per atom in nine of ten, but about one magnetic run in fifty ended in another state."}, "notes": ["The moments are spins alone, and a site's is that within a sphere whose radius is about 0.4 of its atom's shortest bond.", "The values with spin–orbit coupling rest on a further run, with no atom moved and the spins started along c. All the others leave it out.", "With a U, an order of the d orbitals can distort a crystal far more than it really does."], "caution": "Some of these results are doubtful; see the notes after them.", "structure": {"cell": {"a": 5.667, "c": 8.144}, "sites": [["Ba", "4d", 0, 0.5, 0.25], ["Cr", "2a", 0, 0, 0], ["Sn", "2b", 0, 0, 0.5], ["O", "4e", 0, 0, 0.2486], ["O", "8h", 0.2392, 0.2392, 0]], "relaxed_in": "r²SCAN+U (U = 1 eV on Cr)", "starting_structure": "a calculated one from the Alexandria database"}, "values": {"magnetic_order": "antiferromagnetic", "kind_of_order_is_decided_in_this_method": true, "net_moment_μB_per_formula_unit": 0.0, "site_moments_μB": {"Cr": [1.72, -1.72]}, "with_spin_orbit": {"sizes_of_spin_moments_μB": {"Cr": 1.72}}, "without_it_on_the_same_k_points": {"sizes_of_spin_moments_μB": {"Cr": 1.72}}, "list_of_orders_from_another_structure_or_filling": [{"order": "parallel spins", "energy_meV_per_magnetic_atom": 0}, {"order": "spins opposed in half of the Cr–Cr pairs at 5.69 Å", "energy_meV_per_magnetic_atom": 3.6}, {"order": "the ground state's order (spins opposed in 7/12 of the Cr–Cr pairs at 5.69 Å)", "energy_meV_per_magnetic_atom": 4.7}, {"order": "spins opposed in 2/3 of the Cr–Cr pairs at 5.69 Å", "energy_meV_per_magnetic_atom": 5.7}]}, "ground_state": {"method": "r²SCAN+U", "program": "our DFT code", "energy_above_hull_meV_per_atom": 78}, "repeats": [{"of": "relaxation and ground state", "report": ["VASP relaxed Ba₂CrSnO₆ again in r²SCAN+U, from our DFT code's structure and magnetic order, with VASP's own PAW files. Our DFT code's values are in brackets.", "It has space group I4/mmm (within 0.1 Å of space group Fm-3m), with a = 5.670 Å (5.667 Å), c = 8.146 Å (8.144 Å), and no atom shifted by more than 0.002 Å within the cell.", "Formation energy: −2.525 eV per atom (−2.528).", "Volume: 13.09 Å³ per atom (13.08).", "Gap: 0.76 eV (0.63).", "Largest site moment: 1.71 μB (1.72).", "VASP's U acts within its atomic spheres, on other orbitals than our DFT code's, so the codes differ more than they would without a U. VASP's fitted energies for Cr and O were matched to our DFT code's results, so the formation energies agree partly by construction.", "The repeat ended in the magnetic order that it was started in.", "VASP can't search for the lowest filling of the d orbitals, so it was started from the one that our DFT code found, and kept that. Started from free atoms instead, it finds the same filling."], "run_times": {"this_calculation": ["The learned potential PET-OMat, finite-difference Hessian to precondition DFT's relaxation (40 atoms): 20 s on 4 vCPUs (AMD EPYC).", "VASP, r²SCAN+U relaxation (40 atoms, 128 k-points, spin-polarised, 2 steps): 3.3 h on 32 vCPUs (Intel Xeon).", "VASP, r²SCAN+U single point (40 atoms, 128 k-points, spin-polarised): 54 min on 32 vCPUs (Intel Xeon).", "VASP, r²SCAN+U single point with band energies (40 atoms, 128 k-points, bands at 231 k-points, spin-polarised): 5.1 h on 32 vCPUs (AMD EPYC).", "Together these used 295 vCPU-hours."]}}], "notes_on_the_results": {"notes": ["By their coarse meshes of k-points, the list's energies can be several meV off.", "The runs in the list of orders had another structure, spin state or filling of the orbitals than the ground state, so their energies don't measure the coupling of its spins.", "The crystal's structure is within 0.1 Å of space group Fm-3m.", "The crystal's relaxation began in space group Fm-3m with 10 atoms in the primitive cell, and didn't keep that symmetry.", "Spins are opposed in 1/4 of the Cr–Cr pairs at 5.67 Å and in 3/4 at 5.71 Å.", "This is the lowest state found from eight collinear starts. The list's distances and energies, per Cr, are from rougher runs with fewer k-points, on the structure to which parallel spins first relaxed. With the two compared states relaxed and with the full k-points, this state lies 3.0 meV per Cr below parallel spins. The list leaves out the state without moments, which lies at +1751.", "Parallel spins gain 23 meV per Cr by a distortion that changes the crystal's symmetry, to which an opposed order led, and the comparison allows for that.", "The electrons with a U may settle in several states, and this is the lowest that a search found in this cell. The orbitals with a U have less symmetry than the starting structure, and the atoms were free to follow. A run that starts from free atoms' orbitals, with high parallel spins, ends instead in a metal. That lies 10 meV per atom above the lowest state that a search of the orbitals finds, with both on a starting guess that a learned potential had relaxed and DFT hadn't.", "In our tests on oxides of tetravalent or pentavalent Cr, so narrow a gap in r²SCAN with a U was typically a quarter of HSE06's. So it may be several times too narrow, though the only one that we could set against measurement was too wide."]}}